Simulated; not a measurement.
{"property": "binding energies and charge levels of a defect pair", "host": "4H-SiC", "formula": "SiC", "space_group": "P6_3mc", "defect": "C on a site of Si next to an interstitial C", "symbol": "C_Si–C_i", "method": "The defects' values and the gaps are calculated by DFT, and not measured. The main ones are the hybrid HSE06's, with r²SCAN's beside them where those were obtained. The program is the DFT code, a plane-wave PAW code, at 420 eV, with one mean-value k-point in each supercell. In every functional the cell is held at r²SCAN's lattice, and the host's sites and the distances between them are r²SCAN's. At each charge r²SCAN relaxed many starts in the small cell (sites, bonds made or broken, spins and random moves), and the best of those in the main cell. HSE06 then relaxed the best few at the charges that might be stable, with further starts where a carrier might settle on one atom. In the main cell the lowest states' energies add r²SCAN's change from that k-point to a 2×2×2 mesh. Charged cells have Kumagai and Oba's correction (Phys. Rev. B 89, 195205), by our own code, with the static permittivity. Band edges are the perfect crystal's in the same functional, a hybrid's from a coarse mesh plus r²SCAN's change to a fine one, and they aren't shifted to the measured gap. As a check of the size, r²SCAN's lowest structures were relaxed again in the large cell. There is no spin–orbit coupling, dispersion term or vibrational energy. Each run's spin is collinear and fixed. Open shells with no net spin were tried only on dangling bonds in a covalent crystal, or where some moments had turned over by themselves. Holes on separate anions were mostly tried only with parallel spins, so their net spin is undecided.", "known_error": "Against 60 measured levels of pairs, most of them in Si and none a deep one in an oxide, this method's HSE06 missed by 0.09 eV on average and by at most 0.42, so close levels or spins may be in the wrong order, and 14 of the 60 came out metastable or at or beyond a band's edge. Against 18 measured binding energies HSE06 missed by 0.21 eV on average and by at most 0.74, nearly always binding too strongly. Other functionals' values weren't checked against measurements. Levels in wide-gap oxides and nitrides are probably less sure, since they move with the share of exact exchange. The large cell moved about 95% of r²SCAN's levels and bindings by 0.09 eV or less, though it tends to move a layered host's further. Searching 61 defects again, with three times the random moves, found a lower state in HSE06 for 5 of them, by 0.2 to 0.5 eV, and at 7 of 183 stable charges.", "definitions": "The two parts are nearest neighbours of their kinds of site, and an interstitial lies beside its partner or on an atom beside it. A binding energy is the separate parts' energy less the pair's, so it's positive where they attract. At a fixed charge the parts share it in the cheapest way that their counted states allow, which may leave a hole (h⁺) or an electron (e⁻) to the crystal. At a given Fermi level each has its own stable charge, and electrons come and go at that level. A neutral defect is the lowest of its neutral state and its charged ones with their carriers given to the crystal, at the band's edge or self-trapped. Each charge has the lowest sites, shape and spin that were found for it, so a level may join states on unlike sites. Levels are thermodynamic. Stable charges, structures and unlabelled values are HSE06's. A level at or just beyond an edge is of a localised state, and may lie inside the real gap, above all where HSE06's is too narrow. Another functional's values are for the same charges, from its own valence band, and may lie outside its own gap. They're left out where no such state was obtained in it, or its lowest isn't counted. A state isn't counted if a carrier has over 30% of its weight spread on the far half of the atoms, so shallow, hydrogen-like levels are missing, and such a donor or acceptor shows as charged across the gap. Nor is one in which the host breaks down at an extreme charge, by joining its anions with more holes than the parts bring or by further atoms leaving their sites, though most that have a milder charge's shape do count, as do most pairs with v_O at +2. Such states weren't searched in full. A state's energy is its cell's less the perfect cell's, with its electrons exchanged at the valence band's top and no reservoir for its atoms. Its nearest atoms are in Å from its middle. An atom's moment is the spin in its share of the cell, which can be a neighbour's dangling bond's. A small v is a vacancy.", "notes_with_values_in_HSE06_unless_they_name_another_method": ["Some of these results are doubtful; see the notes after them."], "band_gap_eV": {"HSE06": 3.14, "r2SCAN": 2.6}, "binding_energies": {"at_fixed_charge": [{"reaction": "C_Si(0) + C_i(+2) → C_Si–C_i(+2)", "binding_eV": {"HSE06": 3.83, "r2SCAN": 3.74, "r2SCAN_in_the_large_cell": 3.72}}, {"reaction": "C_Si(0) + C_i(+1) → C_Si–C_i(+1)", "binding_eV": {"HSE06": 3.66, "r2SCAN": 3.61, "r2SCAN_in_the_large_cell": 3.59}}, {"reaction": "C_Si(0) + C_i(0) → C_Si–C_i(0)", "binding_eV": {"HSE06": 3.61, "r2SCAN": 3.53, "r2SCAN_in_the_large_cell": 3.47}}, {"reaction": "C_Si(0) + C_i(-1) → C_Si–C_i(-1)", "binding_eV": {"HSE06": 3.47, "r2SCAN": 3.4, "r2SCAN_in_the_large_cell": 3.4}}], "by_fermi_level_in_HSE06": [{"fermi_level": "the valence band's top", "reaction": "C_Si(0) + C_i(+2) → C_Si–C_i(+2)", "binding_eV": {"HSE06": 3.83}}, {"fermi_level": "mid-gap", "reaction": "C_Si(0) + C_i(0) → C_Si–C_i(+1) + e⁻", "binding_eV": {"HSE06": 3.66}}, {"fermi_level": "the conduction band's bottom", "reaction": "C_Si(0) + C_i(-2) → C_Si–C_i(-1) + e⁻", "binding_eV": {"HSE06": 3.11}}], "between_neutral_defects_in_HSE06": {"binding_eV": {"HSE06": 3.61}, "with_their_carriers_in_the_crystal": []}}, "stable_charges_in_HSE06": [2, 1, 0, -1], "charge_transition_levels": [{"transition": "(+2/+1)", "above_valence_band_eV": {"HSE06": 1.16, "r2SCAN": 0.77, "r2SCAN_in_the_large_cell": 0.76}, "below_conduction_band_in_HSE06_eV": 1.98}, {"transition": "(+1/0)", "above_valence_band_eV": {"HSE06": 1.61, "r2SCAN": 1.23, "r2SCAN_in_the_large_cell": 1.23}, "below_conduction_band_in_HSE06_eV": 1.53}, {"transition": "(0/-1)", "above_valence_band_eV": {"HSE06": 2.68, "r2SCAN": 2.31, "r2SCAN_in_the_large_cell": 2.29}, "below_conduction_band_in_HSE06_eV": 0.46}], "parts_alone": {"C_Si": {"stable_charges_in_HSE06": [0], "charge_transition_levels": []}, "C_i": {"stable_charges_in_HSE06": [2, 1, 0, -1, -2], "charge_transition_levels": [{"transition": "(+2/+1)", "above_valence_band_eV": {"HSE06": 0.99, "r2SCAN": 0.63, "r2SCAN_in_the_large_cell": 0.63}, "below_conduction_band_in_HSE06_eV": 2.15}, {"transition": "(+1/0)", "above_valence_band_eV": {"HSE06": 1.56, "r2SCAN": 1.15, "r2SCAN_in_the_large_cell": 1.11}, "below_conduction_band_in_HSE06_eV": 1.58}, {"transition": "(0/-1)", "above_valence_band_eV": {"HSE06": 2.54, "r2SCAN": 2.18, "r2SCAN_in_the_large_cell": 2.23}, "below_conduction_band_in_HSE06_eV": 0.6}, {"transition": "(-1/-2)", "above_valence_band_eV": {"HSE06": 2.78, "r2SCAN": 2.41, "r2SCAN_in_the_large_cell": 2.27}, "below_conduction_band_in_HSE06_eV": 0.36}]}}, "states": [{"method": "HSE06, with r²SCAN's change to the finer mesh in its energy", "charge": 2, "stable_for_fermi_levels_eV": [0.0, 1.16], "net_spin_μB": 0, "structure": "One C lies 0.71 Å from a 4-fold site of Si, with 3 C at 1.40 to 1.46 Å. One C lies 0.69 Å from a 4-fold site of Si, with 3 C at 1.40 to 1.46 Å. Those two atoms are 1.40 Å apart.", "energy_eV": {"HSE06": 138.504}, "of_which_Kumagai_Oba_correction_eV": 0.657, "nearest_atoms": ["C -0.50 0.29 0.40", "C 0.50 -0.29 -0.40", "C 0.16 -1.67 -0.69", "C 1.53 0.69 -0.69", "C -1.53 0.89 -0.45", "C -0.16 0.10 1.80"]}, {"method": "HSE06, with r²SCAN's change to the finer mesh in its energy", "charge": 1, "stable_for_fermi_levels_eV": [1.16, 1.61], "net_spin_μB": 1, "structure": "One C lies 0.73 Å from a 4-fold site of Si, with 3 C at 1.40 to 1.51 Å. One C lies 0.68 Å from a 4-fold site of Si, with 3 C at 1.40 to 1.47 Å. Those two atoms are 1.40 Å apart. Its largest moments, in μB, are 0.58 on C.", "energy_eV": {"HSE06": 139.665}, "of_which_Kumagai_Oba_correction_eV": 0.165, "nearest_atoms": ["C -0.52 -0.30 -0.37", "C 0.52 0.30 0.37", "C 0.24 0.14 1.80", "C 1.57 0.90 -0.46", "C -0.09 -1.70 -0.75", "C -1.52 0.77 -0.75", "Si -3.08 0.00 -0.07", "Si -1.54 -2.67 -0.07"]}, {"method": "HSE06, with r²SCAN's change to the finer mesh in its energy", "charge": 0, "stable_for_fermi_levels_eV": [1.61, 2.68], "net_spin_μB": 0, "structure": "One C lies 0.70 Å from a 4-fold site of Si, with 3 C at 1.41 to 1.52 Å. One C lies 0.72 Å from a 4-fold site of Si, with 3 C at 1.41 to 1.53 Å. Those two atoms are 1.41 Å apart. Its largest moments, in μB, are 0.58 on C and -0.57 on C. With opposed moments it may be a broken-symmetry stand-in, in which case the true spin state and the gaps to other spins may differ.", "energy_eV": {"HSE06": 141.278}, "of_which_Kumagai_Oba_correction_eV": 0, "nearest_atoms": ["C 0.00 0.60 -0.38", "C 0.00 -0.60 0.38", "C 0.00 -0.24 1.85", "C -1.42 0.97 -0.77", "C 1.42 0.98 -0.78", "C -0.01 -1.84 -0.51", "Si -1.53 2.70 -0.09", "Si 1.53 2.71 -0.09"], "next_state_found": {"method": "HSE06, with r²SCAN's change to the finer mesh in its energy", "higher_by_eV": {"HSE06": 0.01}, "net_spin_μB": 2, "structure": "One C lies 0.70 Å from a 4-fold site of Si, with 3 C at 1.41 to 1.52 Å. One C lies 0.72 Å from a 4-fold site of Si, with 3 C at 1.41 to 1.52 Å. Those two atoms are 1.41 Å apart. Its largest moments, in μB, are 0.58 on C and 0.57 on C."}}, {"method": "HSE06, with r²SCAN's change to the finer mesh in its energy", "charge": -1, "stable_for_fermi_levels_eV": [2.68, 3.14], "net_spin_μB": 1, "structure": "One C lies 0.81 Å from a 4-fold site of Si, with 3 C at 1.43 to 1.58 Å. One C lies 0.70 Å from a 4-fold site of Si, with 3 C at 1.43 to 1.54 Å. Those two atoms are 1.43 Å apart. Its largest moments, in μB, are 0.57 on C.", "energy_eV": {"HSE06": 143.96}, "of_which_Kumagai_Oba_correction_eV": 0.166, "nearest_atoms": ["C 0.00 0.65 -0.30", "C 0.00 -0.65 0.30", "C 0.00 -0.41 1.78", "C 0.00 -1.89 -0.62", "C -1.45 0.84 -0.91", "C 1.44 0.84 -0.90", "Si -1.51 2.54 -0.20", "Si 1.51 2.55 -0.20", "Si 0.00 1.50 2.11"], "next_state_found": {"method": "HSE06", "higher_by_eV": {"HSE06": 0.59}, "net_spin_μB": 1, "structure": "One C lies between the sites, with 2 C at 1.42 to 1.45 Å and 1 Si at 1.95 Å. One C lies 0.40 Å from a 4-fold site of Si, with 4 C at 1.45 to 1.65 Å. Those two atoms are 1.45 Å apart. Its largest moments, in μB, are 0.51 on C."}}, {"method": "HSE06, with r²SCAN's change to the finer mesh in its energy", "charge": -2, "stable_for_fermi_levels_eV": null, "net_spin_μB": 0, "structure": "One C lies 0.79 Å from a 4-fold site of Si, with 3 C at 1.47 to 1.59 Å. One C lies 0.81 Å from a 4-fold site of Si, with 3 C at 1.47 to 1.59 Å. Those two atoms are 1.47 Å apart.", "energy_eV": {"HSE06": 147.291}, "of_which_Kumagai_Oba_correction_eV": 0.658}], "search": {"charges_tried": [-4, -3, -2, -1, 0, 1, 2, 3, 4], "r2SCAN_relaxations_in_the_small_cell": 479, "r2SCAN_relaxations_in_the_main_cell": 36, "HSE06_relaxations": 15}, "host_crystal": {"lattice": "relaxed in r²SCAN", "primitive_cell_Å": ["3.0775 0.0000 0.0000", "-1.5388 2.6652 0.0000", "0.0000 0.0000 10.0765"], "atoms_Å": ["Si 0.0000 0.0000 10.0762", "Si 0.0000 0.0000 5.0380", "Si 0.0000 1.7768 2.5194", "Si 1.5388 0.8884 7.5577", "C 0.0000 0.0000 1.8885", "C 0.0000 0.0000 6.9268", "C 0.0000 1.7768 4.4143", "C 1.5388 0.8884 9.4526"], "static_permittivity_in_r2SCAN_xx_yy_zz": [9.7, 9.7, 10.4], "supercells": {"small": {"atoms": 96, "nearest_image_Å": 10.7}, "main": {"atoms": 160, "nearest_image_Å": 12.3, "matrix": [[0, 4, 0], [2, -1, -1], [-5, -2, 0]], "k_point": [0.188, 0.145, 0.25]}, "large": {"atoms": 320, "nearest_image_Å": 15.9}}}, "notes_on_the_results": {"notes_with_values_in_HSE06_unless_they_name_another_method": ["C_Si–C_i(0) has another spin within 0.1 eV, so its spin is undecided.", "C_i(0) has another spin within 0.1 eV, so its spin is undecided."]}, "run_times": ["search of many r²SCAN relaxations, four at a time, in the small cell, 13 runs (96 to 97 atoms): 475 to 1,683 s each on 16 vCPUs (AMD EPYC).", "r²SCAN relaxation, in the main cell, 37 runs: 28 to 158 s each on 8 vCPUs (AMD EPYC, Intel Xeon).", "HSE06 band edges, in the primitive cell (8 atoms): 8 s on 32 vCPUs (AMD EPYC).", "r²SCAN band edges, in the primitive cell, 2 runs (8 atoms): 6 to 10 s each on 32 vCPUs (AMD EPYC).", "HSE06 relaxation, in the main cell, 16 runs: 5 to 12 s each on one H100.", "r²SCAN single point, in the main cell on 2×2×2 k-points, 19 runs: 31 to 117 s each on 16 vCPUs (AMD EPYC, Intel Xeon).", "r²SCAN single point, in the main cell, 7 runs: 18 to 57 s each on 8 vCPUs (AMD EPYC).", "r²SCAN relaxation, in the large cell: 31 s on 32 vCPUs (AMD EPYC).", "r²SCAN relaxation, in the large cell, 5 runs: 4 to 6 s each on one H100."]}